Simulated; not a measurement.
{"formula": "HgReO4", "space_group": "P2_1/c", "property": "electronic permittivity and Born charges", "method": {"name": "HSE06 perturbation theory, with the ions held, on the structure from r²SCAN+rVV10", "program": "dft", "known_error": "In our tests of HSE06 on 19 crystals without moments, the electronic permittivity was typically 2% from the measured one, and at worst 35% too low."}, "notes": ["The indices and the reflectance, at normal incidence, hold well below the gap and above the vibrations, and the polarisability is by Clausius and Mossotti's relation. A single permittivity is a mean over directions, and the single index and the reflectance follow from the mean electronic permittivity. The principal indices are listed lowest first, and the birefringence is their spread.", "Tensors have x along a and y in the plane of a and b, and a Born tensor is that of the atom at its site's listed position, with a row for each direction of the field. An element's sites are numbered in the structure's order.", "The structure's stability wasn't tested in HSE06.", "The values leave out spin–orbit coupling.", "The remaining notes are on the crystal's structure and ground state.", "The gap in r²SCAN+rVV10 is typically 20 to 30% too narrow, by our tests."], "structure": {"cell": {"a": 5.577, "b": 4.962, "c": 14.987, "beta": 108.65}, "sites": [["Hg", "4e", 0.1059, 0.1732, 0.0623], ["Re", "4e", 0.3595, 0.1482, 0.3438], ["O", "4e", 0.1662, 0.0702, 0.2318], ["O", "4e", 0.2319, 0.0198, 0.4259], ["O", "4e", 0.3369, 0.5196, 0.1388], ["O", "4e", 0.3884, 0.0083, 0.8591]], "relaxed_in": "r²SCAN+rVV10", "starting_structure": "a calculated one from the Materials Project"}, "values": {"electronic_permittivity": 3.83, "refractive_index": 1.96, "principal_refractive_indices": [1.901, 1.929, 2.042], "birefringence": 0.141, "reflectance_below_the_gap": 0.105, "electronic_polarisability_Å3_per_formula_unit": 11.4, "electronic_permittivity_tensor": [[3.68, 0, 0.18], [0, 3.72, 0], [0.18, 0, 4.1]], "born_charges_e": [{"site": "Hg", "mean": 2.04, "tensor": [[1.82, 0.44, 0.39], [0.03, 2.02, 0.11], [-0.1, 0.32, 2.27]]}, {"site": "Re", "mean": 3.99, "tensor": [[4.1, 0.29, -0.45], [-0.72, 3.77, 0.18], [0.48, 0.03, 4.09]]}, {"site": "O1", "mean": -1.54, "tensor": [[-0.64, -0.15, -0.45], [-0.09, -0.58, -0.29], [-0.6, -0.44, -3.39]]}, {"site": "O2", "mean": -1.5, "tensor": [[-1.9, -0.79, 1.32], [-0.39, -1.06, 0.1], [1.14, 0.62, -1.55]]}, {"site": "O3", "mean": -1.73, "tensor": [[-2.67, -1.36, -0.67], [-1.37, -1.61, -0.43], [-0.77, -0.62, -0.9]]}, {"site": "O4", "mean": -1.26, "tensor": [[-0.72, 0.36, -0.15], [0.23, -2.53, 0.3], [-0.13, 0.38, -0.52]]}]}, "ground_state": {"method": "r²SCAN+rVV10", "program": "dft", "energy_above_hull_meV_per_atom": 0, "magnetic_order": "none"}, "notes_on_the_results": {"notes": ["Light that passes straight through the layers has indices of 1.929 and 2.041, which differ by 0.112."]}, "run_times": {"this_property": ["HSE06 single point (24 atoms, 12 k-points): 32 s on 16 vCPUs (Intel Xeon).", "HSE06 DFPT permittivity and Born charges with their ground state (24 atoms, 12 k-points, further k-points of its own for the field's response): 3.2 min on 16 vCPUs (Intel Xeon).", "Together these used 60 vCPU-minutes."]}}